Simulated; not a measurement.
{"compound": "Ru(C17H29)(CO)2H", "formula": "C19H30O2Ru", "g_per_mol": 391.5, "ligands_with_charges_guessed_from_their_bond_lengths": {"C17H29": "CC(C)c1c[c-](C(C)C)c(C(C)C)c1C(C)C, bound by 5 C", "CO": "[C-]#[O+], bound by 1 C", "H": "[H-], bound by 1 H"}, "crystal": "The start is a measured structure (at 293 K, Prasenjit Ghosh et al., 2009, doi:10.1021/ic900413y; COD 4302623). Some of its sites were disordered, and only one of each was kept. As it's used here, it's in C2/c and is made of molecules, with 4 C19H30O2Ru in a primitive cell.", "method": "Plane-wave PAW DFT in VASP 6.6.1, at 520 eV, without spin–orbit coupling. rev-vdW-DF2 relaxed the crystal, with its cell and in its starting symmetry unless a mode at Γ proved clearly unstable, and the free molecule. r²SCAN-D4, r²SCAN+rVV10 and, in all but the dearest crystals, PBE0-D4 are single points on those structures. The compound is taken to stay this crystal and to evaporate whole: melting, other crystal forms, the loss of a ligand and decomposition weren't calculated, so a value doesn't show that it can be sublimed. Each molecule is in a cube that keeps it over 9 Å from its images, with a dipole correction. The crystal's k-mesh is 2×2×2 for its energies, in a primitive cell of 12.9×12.9×14.1 Å, and repeats over at least 10.5 Å for its relaxation. PBE0's exact exchange is cut off at 7 Å in both phases. No larger or smaller molecule was tried in the vapour. Every method shares rev-vdW-DF2's harmonic vibrations. The crystal has no thermal expansion or disorder, which overstates the entropy of sublimation and the pressure. The gas is ideal, with one conformer and any mirror image. Above its melting point the real pressure is the liquid's, which is lower. The vibrations come from finite differences, of 0.007 Å in the gas and 0.007 Å in the crystal, in a cell of 208 atoms at one k-point, with Phonopy and no dipole–dipole correction. Imaginary modes count as real, and none as under 8 cm⁻¹. By our own approximation, each group that can turn has a weak further spring, so that its entropy tends to a free rotor's and doesn't grow without limit.", "known_errors": ["In a check against measurements, rev-vdW-DF2 met our marks for enthalpies and temperatures, but missed our mark for changes between like compounds. They're mostly halides, carbonyls, cyclopentadienyls and β-diketonates, with no amide or alkoxide. Some vibrations, single points and gases' shapes were redone after its first scores.", "On 69 measured crystals the enthalpy's mean error was 13% in rev-vdW-DF2, 13% in r²SCAN-D4, 19% in r²SCAN+rVV10 and 11% in PBE0-D4, with biases of +8%, +3%, +17% and +3%. Part of that is the measurements', as two of one compound differ by 13% on average, in the 39 that have several. In rev-vdW-DF2 the change between 92 like pairs was off by 14 kJ/mol (81% of its mean size), with the right sign in 40 of the 53 changes of 10 kJ/mol or more.", "On 29, the kelvins at which a measured pressure is reached were off by 8%, 12%, 8% and 12%, in that order of methods, and the pressures by a mean 1.0, 1.6, 1.0 and 1.7 powers of ten. For the 16 metal-organics, hypothetical packings included, log10 of the calculated pressure over the measured one averaged +1.2, +1.9, +0.1 and +2.4, and 9 M(acac)3's entropies of sublimation were 12 to 20% too high, which r²SCAN+rVV10's high enthalpies offset.", "Hypothetical packings were off by 24% in 25 enthalpies and 15% in 6 temperatures, in rev-vdW-DF2. The worst temperature, ZrBr4's, was off by -44%.", "A second DFT program, our DFT code, repeated 44 early crystals' static energies on the same structures. It differed by a mean 1.5% in r²SCAN+rVV10, but was always lower in rev-vdW-DF2: by 4 to 7% for compounds with carbon, and by up to 18% for halides.", "In small crystals, 680 eV (six tested) or finer grids (five) moved the static energies by 0.6% at most. Another 3 Å on the least vacuum and the mesh's least repeat (eleven) moved them by up to 0.3%, or 2% in SbI3. A larger cell for the vibrations moved six crystals' entropies by up to 1.6%, and their lowest optical modes by up to 7%, but in 39 whose first cell had forces of over 0.04 eV/Å it moved the entropy by up to 6%, and in 17 of those a low mode by 10 to 58%. ", "For a random 30 early molecules of over 35 atoms, a longer search of the gas's shapes, from another seed, gained at most 0.6 kJ/mol (0.3% of the static energy). "], "spin": {"net_unpaired_electrons": "0", "about": "No other spin of the crystal's own molecule was calculated."}, "sublimation": [{"change": "Ru(C17H29)(CO)2H, crystal → Ru(C17H29)(CO)2H, gas", "static_energy_kJ_per_mol": {"rev-vdW-DF2": 119.8, "r²SCAN-D4": 104.6, "r²SCAN+rVV10": 124.1, "PBE0-D4": 98.1, "range": "26.0 kJ/mol, 23% of their mean size"}, "enthalpy_at_298_K_kJ_per_mol": {"rev-vdW-DF2": 115.3, "r²SCAN-D4": 100.1, "r²SCAN+rVV10": 119.6, "PBE0-D4": 93.6, "range": "26.0 kJ/mol, 24% of their mean size"}, "entropy_at_298_K_and_1_bar_J_per_mol_K": 238, "zero_point_change_kJ_per_mol": -3.3}], "vapour_pressure_over_the_crystal": {"°C": [25, 75, 125, 175], "log10_Pa": {"r²SCAN-D4": [2.4, 4.3, 5.7], "r²SCAN+rVV10": [-3.5, -0.5, 1.7, 3.4], "PBE0-D4": [1.0, 3.4, 5.1, 6.5]}, "K_at_which_it_is_133_Pa_(1_Torr)": {"rev-vdW-DF2": 394, "r²SCAN-D4": 342, "r²SCAN+rVV10": 409, "PBE0-D4": 319, "range": "90 K, 25% of their mean size"}}, "parts_of_the_first_static_energy_kJ_per_mol": {"parting_the_rigid_molecules_in_rev-vdW-DF2": 127.6, "their_relaxing_in_the_gas_in_rev-vdW-DF2": -7.8, "the_D4_term_of_r²SCAN-D4": 71.3, "the_D4_term_of_PBE0-D4": 112.3}, "in_rev-vdW-DF2": {"mean_bonds_Å": {"measured": {"Ru–C": 2.153}, "relaxed_crystal": {"Ru–C": 2.162}, "gas": {"Ru–C": 2.162}}, "crystal": {"density_g_per_cm3": 1.404, "short_contacts_between_molecules_Å": {"O···H": 2.51, "H···H": 2.23, "C···H": 2.91}, "lowest_optical_modes_at_Γ_cm-1": "32 34 37 40 40 42 45 46 47 52 52 54", "space_group": "C2/c", "hall_symbol": "-C 2yc", "cell_Å_and_degrees": [20.269, 15.895, 14.074, 90.0, 125.238, 90.0], "fractional_sites": "Ru 0.2619 0.4931 0.2391; O 0.1650 0.5947 0.0164; O 0.9146 0.0945 0.3318; C 0.2036 0.5555 0.1027; C 0.3556 0.5550 0.2944; C 0.0516 0.4781 0.1516; C 0.0525 0.3215 0.1751; C 0.3851 0.4728 0.5594; C 0.8602 0.8178 0.5623; C 0.1513 0.2360 0.0396; C 0.1488 0.3761 0.9505; C 0.9510 0.8752 0.3316; C 0.9009 0.7327 0.3467; C 0.0823 0.3943 0.1369; C 0.3747 0.3878 0.5007; C 0.1969 0.3184 0.0571; C 0.8775 0.8175 0.2819; C 0.2250 0.4073 0.3281; C 0.1734 0.3902 0.2061; C 0.3067 0.3874 0.3726; C 0.2244 0.3571 0.1728; C 0.3066 0.3557 0.2755; H 0.0694 0.5316 0.1213; H 0.0759 0.4894 0.2437; H 0.9852 0.4765 0.1022; H 0.0729 0.2598 0.1660; H 0.9860 0.3214 0.1233; H 0.0756 0.3295 0.2672; H 0.3988 0.5233 0.5197; H 0.4350 0.4688 0.6524; H 0.3301 0.4907 0.5530; H 0.8519 0.7560 0.5214; H 0.3056 0.3310 0.5593; H 0.9118 0.8138 0.6543; H 0.0925 0.2480 0.0246; H 0.1864 0.1944 0.1158; H 0.1398 0.2014 0.9635; H 0.1856 0.4303 0.9586; H 0.0932 0.4002 0.9373; H 0.1312 0.3412 0.8714; H 0.9354 0.9313 0.2768; H 0.9995 0.8415 0.3343; H 0.9758 0.8963 0.4208; H 0.9471 0.7010 0.3411; H 0.8485 0.6904 0.3089; H 0.9264 0.7415 0.4394; H 0.0566 0.3862 0.0438; H 0.9317 0.8736 0.5110; H 0.2521 0.3011 0.0637; H 0.8564 0.8036 0.1917; H 0.2047 0.4311 0.3798; H 0.2398 0.5673 0.2945"}, "gas": {"Ru(C17H29)(CO)2H": {"search": "The learned potential OrbMol-v2 relaxed 64 shaken starts, with any groups turned, and no other isomer tried. DFT relaxed the shape that it has in the crystal's start, and the potential's lowest. The second ended lower, by 5.9 kJ/mol. One ring was then turned halfway to its next atom and it was relaxed again, which gained under 0.3 kJ/mol, if anything.", "ligand_atoms_at_bonding_distance": "Ru has 7 C and 1 H", "dipole_D": 5.07, "symmetry_within_0.3_Å": {"symmetry_number": 1, "is_chiral": true}, "lowest_modes_cm-1": "30 53 61 65 79 85 90 92 98 109 118 135", "structure_Å": "Ru -0.226 0.398 -0.996; O -3.124 1.043 -1.609; O 0.232 -0.419 -3.881; C -2.006 0.791 -1.375; C 0.042 -0.110 -2.770; C 3.201 2.100 -0.598; C 3.114 1.947 1.921; C 0.919 -3.164 -1.497; C 1.775 -3.453 0.861; C -1.915 2.293 1.715; C -0.477 1.387 3.603; C -2.640 -1.914 0.759; C -1.214 -2.211 2.836; C 2.285 2.012 0.625; C 0.667 -2.843 -0.019; C -0.519 1.797 2.118; C -1.634 -1.248 1.708; C 1.636 -0.430 -0.028; C 1.351 0.827 0.579; C 0.575 -1.362 0.269; C 0.067 0.714 1.233; C -0.405 -0.656 1.043; H 2.618 2.137 -1.530; H 3.883 1.235 -0.650; H 3.826 3.004 -0.539; H 2.473 1.930 2.814; H 3.783 2.819 1.995; H 3.736 1.037 1.933; H 0.085 -2.818 -2.125; H 1.035 -4.250 -1.637; H 1.839 -2.680 -1.861; H 1.618 -3.224 1.926; H 2.762 -3.055 0.573; H 1.803 -4.547 0.742; H -2.671 1.493 1.744; H -1.902 2.702 0.695; H -2.245 3.086 2.404; H -0.710 2.253 4.242; H 0.517 1.009 3.888; H -1.213 0.601 3.830; H -3.032 -1.196 0.027; H -3.489 -2.312 1.339; H -2.198 -2.751 0.200; H -0.769 -3.133 2.432; H -2.092 -2.499 3.435; H -0.476 -1.747 3.508; H 1.672 2.930 0.652; H -0.286 -3.312 0.267; H 0.155 2.665 2.013; H -2.166 -0.412 2.187; H 2.533 -0.664 -0.598; H 0.053 1.891 -1.538"}}}, "run_times": ["r²SCAN single point on a molecule, to choose its spin, in VASP (52 atoms): 75 s on 16 vCPUs (AMD EPYC).", "rev-vdW-DF2 relaxation of a crystal and its cell in VASP (208 atoms): 1,613 s on 32 vCPUs (Intel Xeon).", "rev-vdW-DF2 force constants of a crystal by finite differences in VASP, 6 runs (208 atoms): 2,293 to 3,190 s each on 32 vCPUs (AMD EPYC, Intel Xeon).", "phonons and free energies from the force constants, in Phonopy (208 atoms): 16 s on 4 vCPUs (Intel Xeon).", "single points on a crystal, up to r²SCAN+rVV10, in VASP (208 atoms): 1,738 s on 32 vCPUs (AMD EPYC).", "single points on a crystal, up to PBE0, in VASP (208 atoms): 26,636 s on 32 vCPUs (AMD EPYC).", "rev-vdW-DF2 single point on a molecule in its crystal's shape, in VASP (52 atoms): 149 s on 16 vCPUs (AMD EPYC).", "a search of a molecule's shapes, with the learned potential OrbMol-v2 (52 atoms): 524 s on 8 vCPUs (AMD EPYC).", "rev-vdW-DF2 relaxation of a molecule in VASP, 3 runs (52 atoms): 1,459 to 2,279 s each on 16 vCPUs (AMD EPYC, Intel Xeon).", "rev-vdW-DF2 force constants of a molecule by finite differences in VASP, 9 runs (52 atoms): 1,569 to 2,205 s each on 16 vCPUs (AMD EPYC).", "single points on a molecule, up to r²SCAN+rVV10, in VASP (52 atoms): 437 s on 16 vCPUs (AMD EPYC).", "single points on a molecule, up to PBE0, in VASP (52 atoms): 426 s on 16 vCPUs (Intel Xeon)."]}